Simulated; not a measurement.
{"formula": "Ag3Te", "space_group": "I4/mmm", "property": "optical response and colour of a metal", "method": {"name": "r²SCAN", "program": "dft", "known_error": "In our tests on 21 metals, its reflectance near 633 nm missed the measured one by 4 percentage points in the median, but by 19 to 28 in copper, TiN and AuAl₂, and in an earlier test by 38 in VN."}, "notes": ["The spectrum is that of independent particles, without local fields or spin–orbit coupling. The free electrons' damping isn't calculated, but taken as 0.1 eV. The transitions between bands are smeared by 0.1 eV, and their lifetimes, which would smooth peaks and dips, are left out.", "A reflectance is a flat surface's at normal incidence, and the colour is that of its mirror reflection in daylight. They and ε are means over polarisations. The film is free-standing and has that mean ε, and the sunlight is AM1.5G. The sphere is far smaller than the wavelength, and a value for a range is a mean over photon energy.", "r²SCAN puts the filled d bands of Ag too high, so any transitions from them begin too low, in a true metal by some tenths of an eV.", "The lowest plasmon is taken as the first energy at which ε₁ rises through zero with an ε₂ under 2, or under 5 if that zero is sharp. The strongest peak of energy loss can lie far higher. Over 8 eV ε₁ often grazes zero, so the plasmon can be many eV wide, and another zero could have counted. Its energy hasn't been tested against measurement."], "structure": {"cell": {"a": 4.353, "c": 17.464}, "sites": [["Ag", "4c", 0, 0.5, 0], ["Ag", "4d", 0, 0.5, 0.25], ["Ag", "4e", 0, 0, 0.1072], ["Te", "4e", 0, 0, 0.3639]], "relaxed_in": "r²SCAN", "starting_structure": "a calculated one from the Alexandria database"}, "values": {"unscreened_plasma_energy_of_free_electrons_eV": 3.11, "least_unscreened_plasma_energy_over_polarisations_eV": 2.98, "polarisation_of_plasmon_and_onset": "none, as they are those of the mean ε", "lowest_plasmon_eV": 12.07, "interband_onset_eV": null, "reflectance_percent": {"450 nm": 47, "550 nm": 50, "633 nm": 47, "650 nm": 48}, "permittivity_at_633_nm": {"ε1": 5.9, "ε2": 18}, "interband_ε2": {"0.5 eV": 20, "0.75 eV": 20, "1 eV": 13, "1.25 eV": 14, "1.5 eV": 17, "2 eV": 18, "3 eV": 12, "5 eV": 6.7}, "colour_CIELAB": {"L*": 76, "a*": -3, "b*": 2, "C*": 3}, "sunlight_absorbed_by_an_opaque_piece_percent": 51, "daylight_through_a_10_nm_film_percent": 24, "width_of_hyperbolic_range_eV": 0.0, "absorption_of_a_small_sphere_in_water_um2_per_um3": {"400 to 700 nm": 15, "700 to 1350 nm": 4.6}, "mean_interband_ε2_from_800_to_2500_nm": 17}, "ground_state": {"method": "r²SCAN", "program": "dft", "energy_above_hull_meV_per_atom": 105, "magnetic_order": "none"}, "notes_on_the_results": {"notes": ["The free electrons' plasma energy is 3.11 eV (3.2 across c and 3.0 along c). The mean ε₁ first rises through zero at 0.77 eV, but with an ε₂ of 21 that is too damped to count as a plasmon. The lowest zero that is sharp, or has little loss, is the plasmon at 12.07 eV.", "Up to 8 eV, the mean ε₂ of the transitions between bands has local peaks of 22 at 0.6 eV and 25 at 1.7 eV. It is already over 1 at 0.3 eV, the lowest energy that is looked at, so no onset is given. A clear window, in which it stays under 1 just above the plasmon, is looked for only where the plasmon lies under 5 eV.", "At 633 nm, depending on the polarisation, it reflects 50% across c and 42% along c, a contrast of 8 points.", "The absorption of a small sphere of it in water has no strong, clear peak between 0.5 and 5 eV, but rises to 73 μm² per μm³ by 5 eV. The sphere's plasmon needs ε₁ near −3.5 and a small ε₂.", "From 2.55 eV to 3.27 eV, ε₁ is negative for one polarisation and positive for another, and that is the widest of several such stretches. But to count as hyperbolic it has to be larger in size than ε₂ in both, and no such range is 0.05 eV wide. Within that stretch it comes nearest at 3.07 eV, where ε is 3.6 + 13i across c and −2.8 + 9.7i along c."]}, "run_times": {"this_property": ["r²SCAN single point with independent-particle optics (8 atoms, 400 k-points, 200-point k-mesh for the optics, 122 bands, k·p interpolation between the k-points): 89 s on 4 vCPUs (Intel Xeon)."]}}